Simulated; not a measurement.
{"formula": "In2S3", "space_group": "I4_1/amd", "property": "point defect", "of": {"defect": "interstitial In"}, "method": {"name": "HSE06 supercell at one k-point, with the atoms held where r²SCAN left them after a search in PBEsol, and corrected for its size", "program": "VASP 6.6.1, with our DFT code for the band gap and the permittivities, and pydefect 0.10.1 for the correction", "known_error": "This sort of defect wasn't checked systematically, but donors' levels deeper than 0.1 eV were 0.3 eV from measured ones on average, and anion vacancies' 0.5 eV."}, "notes": ["Charges from +3 to +1 were calculated, in a supercell of 80 atoms whose images lie 10.9 Å apart. There, at one mean-value k-point, away from Γ, VASP relaxed ten defect structures with PBEsol, and then, with r²SCAN, the best at each charge that the defect held. A relaxation stops, often at its first step in the second functional, once it is predicted to gain under 4 meV more in the first or 8 meV in the second, and that gain is counted. One that runs out of steps may have up to 50 meV left. The size correction (after Kumagai and Oba) uses a static permittivity of 12.2 to 12.8 by axis.", "Only its likeliest places were calculated, so a lower one may have been missed. Only the nearest neighbours are listed, so longer bonds may be left out.", "A shallow level's depth isn't the hybrid's own, since the model takes its mass and permittivity from the study in r²SCAN.", "The remaining notes are on the crystal's structure and ground state.", "The gap in r²SCAN is typically 20 to 30% too narrow, by our tests."], "caution": "Some of these results are doubtful; see the notes after them.", "structure": {"origin_choice": 2, "cell": {"a": 7.678, "c": 32.653}, "sites": [["In", "8c", 0, 0, 0], ["In", "8e", 0, 0.25, 0.2045], ["In", "16h", 0, 0.018, 0.6679], ["S", "16h", 0, 0.0066, 0.7493], ["S", "16h", 0, 0.0118, 0.0778], ["S", "16h", 0, 0.0217, 0.4129]], "relaxed_in": "r²SCAN", "starting_structure": "a measured one from the Crystallography Open Database"}, "values": {"host_band_gap_eV": 1.87, "stable_charges": [3, 2, 1, 0], "further_charges_may_be_stable": true, "transition_levels": [{"charges": "+3/+2", "above_valence_band_eV": 1.72, "below_conduction_band_eV": 0.15, "kind": "shallow donor"}, {"charges": "+2/+1", "above_valence_band_eV": 1.8, "below_conduction_band_eV": 0.07, "kind": "shallow donor"}, {"charges": "+1/0", "above_valence_band_eV": 1.85, "below_conduction_band_eV": 0.02, "kind": "shallow donor"}]}, "ground_state": {"method": "r²SCAN", "program": "our DFT code", "energy_above_hull_meV_per_atom": 0, "magnetic_order": "none"}, "notes_on_the_results": {"notes": ["VASP then ran HSE06 on three of the defect's structures and on the perfect cell, with the atoms held. Those are the states that were stable in r²SCAN or might become so, and the hybrid hasn't tested any other charge. The valence-band top is the perfect cell's highest level, moved by r²SCAN's step from its k-point to the true top, and the gap of 1.9 eV is HSE06's by our DFT code.", "As the Fermi level rises through the gap, the defect's charge goes from +3 to +2, then +1, then 0. (+3/+2) is shallow: no deeper state of its electron was found, and a hydrogen-like model with a calculated band mass of 0.2 free-electron masses binds it by roughly 0.15 eV. (+2/+1) is shallow: no deeper state of its electron was found, and a hydrogen-like model with a calculated band mass of 0.2 free-electron masses binds it by roughly 0.069 eV. (+1/0) is shallow: no supercell had that charge, and a hydrogen-like model with a calculated band mass of 0.2 free-electron masses binds it by roughly 0.017 eV. No negative state was found to be stable in the gap.", "Counting from the valence-band top, the study from r²SCAN's energies, in the same gap, has (+3/+2) shallow, about 0.15 eV from the conduction-band bottom by a hydrogen-like model; (+2/+1) shallow, about 0.069 eV from the conduction-band bottom by a hydrogen-like model; (+1/0) shallow, about 0.017 eV from the conduction-band bottom by a hydrogen-like model.", "At a charge of +3, it has 4 S at 2.49 Å.", "In HSE06 some of the charge is in a band at a charge of +2, so that state is left out.", "No run was made at a charge of 0, so a deeper state there isn't ruled out. No run was made at a negative charge, since the search stops where PBEsol shows no level of the defect's own for more electrons, so such a state isn't ruled out.", "These further numbers aren't settled. A state at a charge of +2 isn't counted, since some of the charge is in a band. If it is counted, then by HSE06's own states, at +3, +2 and +1, (+3/+2) lies 0.09 eV inside the conduction band. The energy of so spread an electron depends on the cell. At its one k-point, the perfect crystal's lowest empty level lies 0.64 eV above the conduction-band bottom, and the electron gains up to 0.07 eV by exchange with itself."]}, "run_times": {"this_property": ["Our DFT code, r²SCAN single point (40 atoms, 9 k-points): 25 s on 4 vCPUs (Intel Xeon Platinum 8259CL).", "Our DFT code, HSE06 single point with band energies (40 atoms, 9 k-points, bands at 1 k-point): 75 s on 32 vCPUs (AMD EPYC).", "Our DFT code, r²SCAN single point with band energies (40 atoms, 25 k-points, bands at 4 k-points): 55 s on 4 vCPUs (Intel Xeon Platinum 8259CL).", "Our DFT code, r²SCAN DFPT Γ-point phonons, permittivity and Born charges with their ground state (40 atoms, 25 k-points, further k-points of its own for the field's response): 10 s on one H100 GPU.", "pydefect, finite-size charge corrections, 18 runs: 1 to 4 s each on 4 vCPUs (AMD EPYC), summing to 45 s.", "Its runs, timed or not, include those on the perfect crystal, and the semilocal search for the defect's structures."]}}